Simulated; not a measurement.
{"formula": "CePdBi", "space_group": "F-43m", "property": "phonon spectrum", "method": {"name": "harmonic phonons by finite displacements in r²SCAN+rVV10", "program": "The DFT code for the forces and phonopy 4.13 for the interpolation, with our own scripts for the force constants and sums", "known_error": "In our tests of r²SCAN on magnetic insulators, mostly with a U, the highest optical frequency at Γ, without any longitudinal shift, was typically 1% from the measured one and at worst 35% (17 crystals), and the entropy, which lacks the spins' part, up to 22% too low (4)."}, "notes": ["The force constants are from frozen waves at 4 distinct wavevectors, on a superlattice that is at least 9 Å across.", "Its magnetic state has less symmetry than its space group, as has any distortion that comes with it, which can split modes, and where it makes two kinds of one named point, the softer is listed.", "The LO–TO splitting is from Born charges and ε∞ found by perturbation theory with PBEsol+U, on the crystal as relaxed in PBEsol+U, with a U of 4 eV on Ce, so the longitudinal modes and the highest frequency are less sure than the rest.", "The optical frequencies at Γ are without the shift of the longitudinal modes.", "On a superlattice under 10 Å across the displacements may be off by 5% or more, since it has few of the long waves on which they rest.", "The sums over the modes are given whether or not the crystal survives to each temperature, and leave out anharmonicity, thermal expansion and the spins' part.", "An instability between the calculated wavevectors could be missed, as could a weak one to a uniform strain.", "The Debye temperature is that of a Debye spectrum with the same mean frequency, and can lie far from the usual one, which rests on the sound waves.", "The dispersion's lines are in the reciprocal axes of the conventional cell, and run from Γ up to the wave that doubles the primitive cell. A point with * is interpolated, which is least sure for the lowest branches, and can make a real mode imaginary. At ζ = 0 the longitudinal modes have their shift for that direction. On a superlattice under 10 Å across, a low mode with * can be off by half or more, as one was in our test of HfVGe. The moments make some equivalent directions unlike. Each line is only one of those, and its indices don't say which.", "The vibrations are calculated without spin–orbit coupling, which can shift them with such heavy atoms.", "The remaining notes are on the crystal's structure and ground state.", "r²SCAN leaves the 4f electron of trivalent Ce at the Fermi level, which can make an insulator a metal. A partly filled 4f shell has several states in r²SCAN, and a calculation can end in one that is up to 0.1 eV per atom above the lowest.", "In our tests on intermetallic compounds and pnictides of trivalent Ce, HSE06 narrowed the gap in over a third, and widened it in most others. So the gap in r²SCAN+rVV10 can be too wide as well as too narrow.", "With spin–orbit coupling a gap in r²SCAN+rVV10 is usually too narrow, so it needn't be nearer the real one than the gap without.", "r²SCAN+rVV10 can choose the wrong magnetic order, or give one to a crystal that really has none."], "caution": "The crystal's structure or ground state is in some doubt; see the notes after the results.", "values": {"has_imaginary_modes": false, "highest_frequency_cm-1": 143, "optical_frequencies_at_gamma_cm-1": [111, 111, 111, 133, 133, 133], "highest_longitudinal_frequency_at_gamma_cm-1": 139, "frequencies_at_zone_boundary_cm-1": {"L": [64, 64, 84, 99, 99, 109, 129, 129, 140], "X": [72, 72, 72, 80, 80, 99, 139, 139, 140]}, "dispersion_cm-1": {"(ζ, 0, 0)": {"ζ = 0": [0, 0, 0, 111, 111, 111, 133, 133, 139], "ζ = 1/4*": [25, 25, 45, 107, 107, 109, 135, 135, 136], "ζ = 1/2*": [46, 46, 79, 99, 99, 99, 132, 138, 138], "ζ = 3/4*": [63, 63, 81, 89, 89, 96, 136, 139, 139], "ζ = 1": [72, 72, 72, 80, 80, 99, 139, 139, 140]}, "(ζ, ζ, 0)": {"ζ = 0": [0, 0, 0, 111, 111, 111, 133, 133, 139], "ζ = 1/4*": [34, 38, 60, 102, 106, 109, 129, 136, 140], "ζ = 1/2*": [60, 65, 85, 90, 96, 107, 128, 135, 140], "ζ = 3/4*": [71, 74, 75, 82, 85, 107, 134, 135, 141], "ζ = 1": [72, 72, 72, 80, 80, 99, 139, 139, 140]}, "(ζ, ζ, ζ)": {"ζ = 0": [0, 0, 0, 111, 111, 111, 133, 133, 139], "ζ = 1/8*": [23, 23, 38, 108, 110, 110, 132, 132, 140], "ζ = 1/4*": [44, 44, 70, 100, 106, 106, 131, 131, 142], "ζ = 3/8*": [58, 58, 85, 101, 101, 101, 129, 130, 142], "ζ = 1/2": [64, 64, 84, 99, 99, 109, 129, 129, 140]}}, "density_of_states": {"bin_width_cm-1": 10, "percent_of_modes": [0, 0, 0, 1, 2, 4, 10, 9, 15, 10, 11, 2, 5, 22, 6]}, "mean_frequency_cm-1": 100, "mean_frequency_by_element_cm-1": {"Ce": 115, "Pd": 96, "Bi": 88}, "debye_temperature_of_the_mean_frequency_K": 191, "widest_gap_cm-1": 15, "branch_groups": [{"branches": 6, "range_cm-1": [0, 112], "kinetic_energy_percent": {"Bi": 43, "Pd": 39, "Ce": 18}}, {"branches": 3, "range_cm-1": [127, 143], "kinetic_energy_percent": {"Ce": 64, "Pd": 22, "Bi": 14}}], "zero_point_energy_meV_per_atom": 18.5, "vibrational_free_energy_meV_per_atom": {"50 K": 17, "100 K": 10, "200 K": -19, "298 K": -60, "600 K": -230, "1000 K": -515}, "vibrational_entropy_J_per_K_mol_atoms": {"50 K": 7.2, "100 K": 19.4, "200 K": 35.1, "298 K": 44.7, "600 K": 62.0, "1000 K": 74.7}, "isochoric_heat_capacity_J_per_K_mol_atoms": {"50 K": 13.3, "100 K": 20.9, "200 K": 23.8, "298 K": 24.4, "600 K": 24.8, "1000 K": 24.9}, "isochoric_specific_heat_at_298_K_J_per_g_K": 0.161, "mean_on_site_force_constant_N_per_m": {"Ce": 116, "Pd": 62, "Bi": 105}, "rms_displacement_along_one_axis_at_298_K_Å": {"Ce": 0.079, "Pd": 0.101, "Bi": 0.08}, "rms_displacement_along_one_axis_at_0_K_Å": {"Ce": 0.034, "Pd": 0.043, "Bi": 0.032}}, "structure": {"cell": {"a": 6.827}, "sites": [["Ce", "4a", 0, 0, 0], ["Pd", "4c", 0.25, 0.25, 0.25], ["Bi", "4b", 0.5, 0.5, 0.5]], "relaxed_in": "r²SCAN+rVV10", "starting_structure": "a calculated one from the Materials Project"}, "ground_state": {"method": "r²SCAN+rVV10", "program": "dft", "energy_above_hull_meV_per_atom": 0, "magnetic_order": "antiferromagnetic", "kind_of_order_is_decided_in_this_method": false}, "notes_on_the_results": {"notes": ["The zone's boundary is listed only where a wave doubles the cell. The softest mode there has 47% of its kinetic energy on Pd, 33% on Bi and 20% on Ce, and moves the atoms mostly across the wavevector. Pd moves furthest.", "The forces are those of its calculated antiferromagnetic order at 0 K.", "The remaining notes are on the crystal's structure and ground state.", "The magnetic order is undecided, since the lowest states are too close to rank with confidence.", "The gap depends on the order: in r²SCAN+rVV10 and on the same k-points, another state, with a net moment of 1.0 μB per formula unit, has a gap that is 0.14 eV narrower."]}, "run_times": {"this_property": ["r²SCAN+rVV10 single point (6 atoms, 392 k-points, spin-polarised): 4.0 min on 4 vCPUs (AMD EPYC).", "r²SCAN+rVV10 single point, 21 runs (spin-polarised): from 2.7 min (6 atoms, 392 k-points) to 9.8 min (12 atoms, 196 k-points) on 16 vCPUs, summing to 1.8 h.", "PBEsol+U single point, 9 runs (6 atoms, spin-polarised): from 7 s (32 k-points, light settings) to 68 s (64 k-points) on 4 vCPUs (AMD EPYC), summing to 4.8 min.", "PBEsol+U search for the lowest filling of the orbitals, 2 runs (6 atoms, 25 k-points, spin-polarised, light settings): 6 to 10 s each on 4 vCPUs (AMD EPYC).", "PBEsol+U relaxation (6 atoms, 108 k-points, spin-polarised, 4 steps): 33 s on 4 vCPUs (AMD EPYC).", "PBEsol+U single point with band energies, 2 runs (6 atoms, 256 k-points, spin-polarised): 31 s (bands at 8 k-points) and 54 s (bands at 98 k-points) on 4 vCPUs (AMD EPYC).", "PBEsol+U DFPT permittivity and Born charges with their ground state (6 atoms, 256 k-points, 864-point non-uniform k-mesh for the field's response in a reduced basis, spin-polarised): 3.5 min on 16 vCPUs (AMD EPYC).", "phonopy, phonon spectrum and thermal properties from given force constants (3 atoms): 2 s on 4 vCPUs (AMD EPYC).", "phonopy, phonon density of states from given force constants (3 atoms): 2 s on 4 vCPUs (AMD EPYC).", "phonopy, phonon dispersion from given force constants (3 atoms): 2 s on 4 vCPUs (AMD EPYC).", "Together these used 30 vCPU-hours."]}}